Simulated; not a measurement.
{"formula": "Ba2RuO3", "space_group": "Immm", "property": "altermagnetism and spin splitting", "method": {"name": "r²SCAN", "program": "dft", "known_error": "Its classing of a given order agreed with a second analysis for all 137 antiferromagnets in our tests, so it is as sure as the calculated order and structure."}, "notes": ["These values belong to the calculated collinear order, which may well not be the real one, and another order would have others.", "In the calculated order, spins are opposed in all of the Ru–Ru pairs at 3.92 Å and in none at 4.00 Å. The real crystal's pattern can be another.", "The remaining notes are on the crystal's structure and ground state.", "r²SCAN can choose the wrong magnetic order, or give one to a crystal that really has none."], "caution": "The crystal's structure or ground state is in some doubt; see the notes after the results.", "values": {"is_altermagnet": false, "largest_spin_moment_within_a_sphere_μB": 1.01}, "structure": {"cell": {"a": 3.923, "b": 4.001, "c": 13.444}, "sites": [["Ba", "4i", 0, 0, 0.3534], ["Ru", "2a", 0, 0, 0], ["O", "2b", 0, 0.5, 0.5], ["O", "4i", 0, 0, 0.1542]], "relaxed_in": "r²SCAN", "starting_structure": "a calculated one from the Open Quantum Materials Database"}, "ground_state": {"method": "r²SCAN", "program": "dft", "energy_above_hull_meV_per_atom": 87, "magnetic_order": "antiferromagnetic"}, "notes_on_the_results": {"notes": ["It isn't an altermagnet, since a translation takes one spin's atoms to the other's, which makes the two spins' bands the same at every k-point. None of the orders that were searched is one.", "The remaining notes are on the crystal's structure and ground state.", "In its magnetic order, a distortion strains the crystal by up to 1.4% and shifts atoms by up to 0.05 Å, which is averaged out in the structure that is given.", "Without a U, the gap in r²SCAN of a compound with moments on an open d shell can be several times too narrow.", "The ground state leaves out spin–orbit coupling, which is strong on Ru, and can change or remove the moments, and with them the order and any gap."]}}